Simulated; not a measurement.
{"material": "bilayer ThLaTe₆", "family": "van der Waals bilayers", "design": {"layer": "ThLaTe6"}, "joint": "bilayer ThLaTe₆", "method": "Two layers in vacuum, at 0 K, with their atoms and lattice relaxed in r²SCAN+rVV10 (PAW, 500 eV, and 700 eV for the lattice). They are also pressed up to 1.2 Å closer and relaxed again, and the lower minimum is kept. Stiffnesses are those between the layers' centres of mass, with each plane of atoms free to move as a whole, and that for shear is the mean of two directions. The parted layers keep the joint's lattice. Where a crystal has two unlike gaps that alternate, only one is calculated. Band gaps are found on a k-mesh, where any spin–orbit shift is r²SCAN's, and any shift to HSE06 is interpolated from a mesh that may be coarser. Energies and forces have no spin–orbit coupling or dipole correction. No other stacking, magnetic order or charge-density wave is sought.", "check_against_measurements": {"summary": "Against the shear modes of few-layer graphene, hBN and 18 stacks of chalcogenides, measured by Raman scattering or pump and probe, the mean shear stiffness was 38% off in a change between two of them, and it met the check's bar only without Bi₂Te₃ (Zhao et al., 2014), which had been set aside beforehand. It was too low in every case, and by 26 to 62% in the tellurides, among them MnBi₂Te₄ (Bartram et al., 2022), the only magnet or ternary, and one crystal's softer direction was threefold off (Froehlicher et al., 2017). Against breathing modes the normal stiffness was too low in 17 of 20 crystals, and most of its error is from Bi₂Te₃ and MnBi₂Te₄, whose measurements others contradict. The gap was 0.15 Å wider on average than 26 bulk crystals' (Crystallography Open Database), or 0.08 Å without the four whose outermost atoms are pnictogens. The work of separation missed its bar, and at 0.19 J/m² off in a change did no better than predicting none.", "properties": {"shear stiffness": {"bar": "met", "least_change_taken_as_resolved": "40%"}, "normal stiffness": {"bar": "missed, with an error in a change of 76% on all 20 crystals, against a bar of 28%, and 104% for predicting no change", "least_change_taken_as_resolved": "80%"}, "gap between the layers": {"bar": "missed, with an error in a change of 0.33 Å, against a bar of 0.15, and 0.64 for predicting no change", "least_change_taken_as_resolved": "0.35 Å"}}, "failed": {"work of separation": "an error in a change of 0.19 J/m², against a bar of 0.10 and 0.19 for predicting no change"}}, "start": "The layers began as they lie in a library's structure of the crystal, which a learned potential had relaxed. The library doesn't list that structure as measured. Their gap began at 4.13 Å. Once relaxed, they were pressed 1.2 Å closer and relaxed again, which led to the same energy, within 0.002 J/m².", "spins": "The calculation has no spin polarisation.", "k_mesh": [12, 12], "values": {"normal_stiffness_GPa_per_nm": 49.4, "breathing_mode_per_cm": 16.9, "breathing_mode_share_of_rigid_motion": 0.98, "shear_stiffness_GPa_per_nm": 14.3, "shear_modes_per_cm": [9.1, 9.1], "gap_between_outermost_nuclei_angstrom": 3.667, "nearest_atoms": "Te–Te", "nearest_distance_angstrom": 4.29, "work_of_separation_J_per_m2": 0.369, "rigid_pull_angstrom_and_J_per_m2": [[-0.3595, 0.0569], [-0.1795, 0.012], [0.0005, 0.0], [0.1805, 0.0087], [0.3605, 0.0294], [0.5405, 0.0562], [0.7205, 0.0852], [0.9005, 0.1139], [1.0805, 0.1411]], "one_layer_as_it_lies_in_the_joint": {"method": "r²SCAN+rVV10 without spin–orbit coupling", "band_gap_eV": 0}, "bilayer": {"method": "r²SCAN+rVV10 without spin–orbit coupling", "band_gap_eV": 0}}, "structure_before_relaxing": {"lattice_angstrom": [[4.4738, 0.0, 0.0], [0.0, 4.4747, 0.0], [0.0, 0.0, 37.8]], "symbols": ["La", "Te", "Te", "Th", "Te", "Te", "Te", "Te", "La", "Te", "Te", "Th", "Te", "Te", "Te", "Te"], "positions_angstrom": [[0.0, 0.0, 14.329], [0.0, 0.0, 10.943], [0.0, 2.237, 16.836], [2.237, 2.237, 9.99], [2.237, 0.0, 16.831], [2.237, 2.237, 13.282], [2.237, 0.0, 7.606], [0.0, 2.237, 7.607], [2.237, 0.0, 27.688], [2.237, 0.0, 24.302], [2.237, 2.237, 30.194], [0.0, 2.237, 23.348], [0.0, 0.0, 30.19], [0.0, 2.237, 26.641], [0.0, 0.0, 20.964], [2.237, 2.237, 20.966]], "layer": [0, 0, 0, 0, 0, 0, 0, 0, 1, 1, 1, 1, 1, 1, 1, 1]}, "structure": {"lattice_angstrom": [[4.456, 0.0, 0.0], [0.0, 4.4553, 0.0], [0.0, 0.0, 37.8]], "symbols": ["La", "Te", "Te", "Th", "Te", "Te", "Te", "Te", "La", "Te", "Te", "Th", "Te", "Te", "Te", "Te"], "positions_angstrom": [[0.0, 0.0, 14.555], [0.0, 0.0, 11.183], [0.0, 2.228, 17.063], [2.228, 2.228, 10.224], [2.228, 0.0, 17.055], [2.228, 2.228, 13.504], [2.228, 0.0, 7.846], [0.0, 2.228, 7.846], [2.228, 0.0, 27.44], [2.228, 0.0, 24.076], [2.228, 2.228, 29.954], [0.0, 2.228, 23.113], [0.0, 0.0, 29.954], [0.0, 2.228, 26.396], [0.0, 0.0, 20.73], [2.228, 2.228, 20.733]], "layer": [0, 0, 0, 0, 0, 0, 0, 0, 1, 1, 1, 1, 1, 1, 1, 1]}, "run_times": ["r²SCAN+rVV10 relaxation of the lattice in the DFT code, 2 runs (16 atoms): 291 to 423 s each on 16 vCPUs (AMD EPYC).", "r²SCAN+rVV10 relaxation, 3 runs (8 to 16 atoms): 47 to 51 s each on 16 vCPUs (AMD EPYC).", "r²SCAN+rVV10 single points, 9 runs (16 atoms): 118 to 700 s each on 16 vCPUs (AMD EPYC).", "r²SCAN+rVV10 band edges, 2 runs (8 to 16 atoms): 26 to 143 s each on 16 vCPUs (AMD EPYC)."]}